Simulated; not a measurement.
{"formula": "ErTl", "space_group": "Pm-3m", "property": "plasma frequency and Fermi velocity", "method": {"name": "r²SCAN", "program": "Our DFT code and BoltzTraP2 26.3.1", "known_error": "In our tests on 28 metals, its plasma frequencies missed the measured ones by 13% in the median and were mostly too high, most of all in the magnets Fe and FeSn, at 1.7 and 2.6 times the measured."}, "notes": ["BoltzTraP2 interpolated the bands from 356 irreducible k-points. The sums over the Fermi surface are at 300 K, without spin–orbit coupling. The plasma frequency is Drude's, unscreened. All electrons are taken to have one mean free path λ, which isn't calculated. Correlations that make electrons heavier are left out.", "The remaining notes are on the crystal's structure and ground state.", "A real form can lie above another if it is made at high pressure or temperature. DFT can also misrank two forms, as r²SCAN puts rutile above anatase, and hcp Co above bcc.", "Er is calculated as trivalent, with its 4f electrons held in the core, so their moment and levels are left out. Its PAW file is pslibrary's, regenerated with an added f projector that was set by agreement with VASP.", "The ground state's values with spin–orbit coupling are our DFT code's without it, plus the changes that VASP finds in r²SCAN, since our DFT code can't add it with our PAW files that hold 4f electrons in the core."], "structure": {"cell": {"a": 3.737}, "sites": [["Er", "1a", 0, 0, 0], ["Tl", "1b", 0.5, 0.5, 0.5]], "relaxed_in": "r²SCAN", "starting_structure": "a calculated one from the Materials Project"}, "values": {"plasma_frequency_eV": 4.91, "rms_fermi_velocity_1e5_m_per_s": 5.77, "resistivity_times_mean_free_path_1e-16_ohm_m2": 15.6}, "ground_state": {"method": "r²SCAN", "program": "our DFT code", "energy_above_hull_meV_per_atom": 20, "magnetic_order_without_4f_moments": "none"}, "notes_on_the_results": {"notes": ["On their own k-mesh, these sums have 0.72 states per eV and atom at the Fermi level.", "The remaining notes are on the crystal's structure and ground state.", "The crystal's relaxation began in space group P4/mmm with 2 atoms in the primitive cell, and ended within 0.03 Å of the higher symmetry of space group Pm-3m.", "The crystal lies 20 meV per atom above another structure of this formula, one built by analogy with a form of ErGa, in space group Cmcm."]}, "run_times": {"this_property": ["Our DFT code, r²SCAN single point with band energies, 3 runs (2 atoms, 864 k-points): from 9 s (bands at 135 k-points) to 11 s (bands at 356 k-points) on 4 vCPUs (AMD EPYC), summing to 29 s.", "BoltzTraP2, band interpolation and Boltzmann transport, 2 runs (2 atoms, 3 bands): 8 s (135 irreducible k-points) and 8 s (356 irreducible k-points) on 4 vCPUs (Intel Xeon).", "Together these used 3.0 vCPU-minutes."]}}